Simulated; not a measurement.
{"film": "amorphous In–Hf–Zn oxide (In:Hf:Zn = 3:1:2)", "defect": "an oxygen vacancy", "series": "Oxygen vacancies in amorphous In–Hf–Zn oxide (In:Hf:Zn = 3:1:2), from site to site", "method": "Plane-wave PAW DFT in our DFT code, at the one k-point (¼, ¼, ¼) and at the film's own fixed lattice. r²SCAN found the structures, with the middle of a smooth cutoff at 330 eV in the searches and then at 540 eV. HSE06, DD-PBE0 and HISS are single points at those structures, at 510 eV. DD-PBE0 has 1/ε∞ = 0.251 of exact exchange, by the film's calculated ε∞, and HISS is a double range-separated hybrid. An even number of electrons was relaxed without spin, and then tested for a lower magnetic state in r²SCAN, but in the hybrids only at saddles with a narrow gap. \"HSE06, relaxed\" is no single point, but has each structure converged again in HSE06. At each charge DFT relaxed starting structures about the site, and for a full shell that stayed there a learned potential proposed more. The lowest form at the site was taken, which needn't be the lowest in the cell. Where hops were searched, it then settled, step by step, into any lower minimum that it reaches with its electrons kept, either over less than 0.2 eV or, if that minimum is no hop away, by a way no higher than its lowest hop. Values are for the settled form unless they say otherwise. A vacancy lies at that O site of the perfect film which is left over when all O are matched to those by the least movement, so it can move while trapped electrons stay on some of the same metals. An ionised one often settles at another site, and its main level then includes that move. Annealing, which wasn't done, would let an ionised one find lower sites and the glass close up further about it, and so raise its levels. Where no other start held two electrons, some moved metals or an O by 1 to 3 Å to make room for them, and how fast such a form arises is unknown. A formation energy has the Fermi level at the conduction edge, counts O from ½O₂ and H from ½H₂ at rest, and has Kumagai and Oba's correction for a charge's images. A level (q/q′) is the Fermi level at which those charges tie. Levels are counted from the same method's conduction edge in the perfect cell, with its atoms at rest, so a negative one is in the gap and a positive one in the band. That edge is at Γ, from a 2×2×2 mesh. Electrons that spread over more than a quarter of the atoms are the band's, and give no value. Atoms' shares and charges, lengths and harmonic wavenumbers are r²SCAN's. A free energy adds the ideal gas and three modes for each atom that comes or goes, and no other change in the film's vibrations or edges. To see whether the glass itself had relaxed, each full shell's form was undone, with any missing O put back in the best of up to 25 holes. A form one hop away wasn't, and may include such a gain. It's the end of one of the lowest few hops, and others may end lower. A metal counts as bonded to O and to H within 2.65 and 2.45 Å for In, 2.75 and 2.45 Å for Hf and 2.5 and 2.25 Å for Zn. A bond to O is broken or made if it passes that by 0.15 Å on both sides. Coordinates are in Å from the O, the vacant site, the H or the middle of two H.", "film's_making": "The film is modelled by 6 cubic and periodic cells of 145 atoms, with no surface and no hydrogen of their own. They're fully oxidised (In at +3, Hf at +4, Zn at +2), so no cation dopes them, and they have no carriers. A learned potential cooled each from a melt, at 30 K/ps from 1,900 to 700 K, at no pressure. Its cations began mixed at random, and cells so small can't show whether they would separate. 1 more of this film's cells was dropped for beginning to crystallise. r²SCAN relaxed the cells to zero pressure, though a cube keeps a shear stress, mostly of 1 to 2 GPa, and aged them: it put a vacancy (neutral, and +2) or a proton at each O, or a hydride beside each metal atom, relaxed, undid that and relaxed again, and kept forms that were over 0.04 eV lower with no O–O or metal–metal bond. A wider search can still find lower ones. A sputtered or ALD film isn't made so, and its structure may differ.", "known_errors": "A random sample of defects was repeated, across some tens of amorphous oxides of In or Sn with various other cations. At the same structures, 34 r²SCAN levels differed in VASP by 0.03 eV, and 70 formation energies by 0.05 (root mean squares; 2 and 4% of the gap). From each method's conduction edge, 136 levels lay on average 0.53 eV higher in r²SCAN than in the RPA with G₀W₀'s edge, and 0.38 higher in HSE06 (20 and 14% of G₀W₀'s gap). DD-PBE0's and HISS's differed from the RPA's by 2 and 4% of it (root mean squares), though their gaps are 19 and 23% wider. None of those was a one-electron level, or that of a hydroxyl's own search. The following tests are of the same methods in amorphous In–Ga–Zn oxides, and not in this film. At 34 sites r²SCAN's search was repeated with twice the effort and another seed. Of their 60 forms, 49 kept their energy within 0.05 eV. Seven came out lower, by up to 0.4 eV (about 30% of r²SCAN's gap), and four higher, by up to 0.75. Forms in five compositions were relaxed again in cells eight times as large, in r²SCAN at the lower cutoff and with no new search. Some bare vacancies then gave their electrons to the band, and fell by 0.4 to 1.5 eV (30% of r²SCAN's gap or more), so the small cell can hold forms that a film wouldn't. They were all three neutral ones whose filled level lay within 0.3 eV of the conduction edge, three of 13 from there to 0.7, and seven of nine at +1 within 0.6, but none of 13 deeper forms. With electrons kept at the defect, 39 levels moved by 0.05 eV (root mean square; 4% of that gap), and 81 formation energies by 0.06, but 20 others, in which more than five atoms move over 0.5 Å, by 0.18 (15%). Where the ionised vacancy barely stays at its site, how far it settles depends on the search. ", "lab_check": "Nothing that this method gives for defects in this film has been checked against measurements. Against six measured amorphous oxides with Sn or Mg, HSE06's gaps were on average 31% too narrow, and HISS's and DD-PBE0's 12 and 15% off (root mean squares). What follows is of the same method in oxides of In, Ga and Zn alone. We found no measured thermodynamic level or formation energy of this defect in an amorphous film, so those and their trends with composition are unchecked. In crystalline ZnO, each method makes the vacancy deep, with no stable +1 charge, as is observed. Its filled level's depth there was 32% (1.0 eV) less than its absorption peak's energy in HSE06, which misses our bar of 0.8 eV, and 9 to 11% less in DD-PBE0 and HISS. With no bar set, 53 neutral vacancies' filled levels in amorphous InGaZnO₄ were compared with the mean optical depths of states in two sorts of transistor, which were put down to vacancies only by comparison with DFT. On average HSE06's were 17 and 31% too shallow, DD-PBE0's 36 and 13% too deep, and HISS's within 15%. HSE06's gap of amorphous InGaZnO₄ is 21% under measured ones, and DD-PBE0's and HISS's are 8 to 9% over.", "cell": {"atoms": "In30 Hf10 Zn20 O85", "side_Å": 12.2, "film's_density_g/cm³": 7.16}, "site": "cell 1, site 123 (Hf2Zn), an O that was chosen at random, apart from its cell's others", "that_O_in_the_perfect_film": {"its_metals_(and_how_many_O_each_has)": "Zn at 1.90 Å (4 O), Hf at 2.06 Å (6 O), Hf at 2.07 Å (7 O)", "Bader_charge_e": -1.33, "electron's_potential_energy_over_the_mean_at_O_eV": 0.18, "atoms_within_3.5_Å_xyz": "O 0.00 0.00 0.00; Zn 1.16 -0.76 -1.29; Hf 0.11 -1.24 1.64; Hf -0.22 2.01 0.43; O -0.37 0.77 2.41; O -1.79 1.94 -1.07; O 2.78 0.16 -0.81; O 2.21 -1.30 1.48; O -0.14 -2.91 0.57; O 0.73 2.51 -1.51; O 1.74 2.20 1.22; O -2.00 -1.15 2.15; O -2.36 -1.73 -1.39; O 0.79 -2.39 -2.12; Zn -3.03 -1.47 0.50; O -2.06 2.32 1.44"}, "cell's_gap_eV": {"r²SCAN": 1.52, "HSE06": 2.61, "DD-PBE0": 3.32, "HISS": 3.49, "HSE06, relaxed": 2.67}, "calculated_static_permittivity_in_the_correction": 17.2, "charges": [{"charge": "+2", "starting_structures": "29, of which 3 went to another place or bonding", "film's_change": {"furthest_move": "Zn by 1.32 Å", "move_over_0.5_Å": "1 Zn and 4 O", "bonds_broken": "2 In–O and 3 Zn–O", "bonds_made": "1 In–O and 3 Zn–O"}, "atoms_within_3.5_Å_xyz": "O -0.36 0.64 1.94; Hf -0.26 2.23 0.42; Hf 0.00 -1.41 1.92; Zn 1.89 -1.62 -0.57; O -1.73 1.74 -1.07; O 2.00 -1.25 1.41; O 2.64 0.21 -0.73; O -0.17 -2.91 0.64; O -2.24 -1.58 -1.23; O 0.68 2.56 -1.46; O 1.65 2.26 1.37; O 0.83 -2.28 -1.98; O -2.06 -1.20 2.38; Zn -3.09 -1.49 0.57; O -2.14 2.38 1.36", "formation_energy_eV": {"r²SCAN": 3.84, "HSE06": 4.04, "DD-PBE0": 4.71, "HISS": 5.21, "HSE06, relaxed": 4.11}, "of_which_the_images'_correction_in_r²SCAN_eV": 0.27, "a_lower_form_one_hop_away": {"hop": "the vacancy moves", "barrier_in_r²SCAN_eV": 0.73, "formation_energy_eV": {"r²SCAN": 2.55, "HSE06": 2.61, "DD-PBE0": 3.27, "HISS": 3.58, "HSE06, relaxed": 2.66}}}, {"charge": "+1", "starting_structures": "2, of which 2 gave electrons to the conduction band", "no_form": "r²SCAN found none here, and the hybrids weren't tried."}, {"charge": "0", "starting_structures": "28, of which 5 gave electrons to the conduction band", "trapped_electrons": {"of_the_highest_filled_level": "Zn with 2 O has 35% (and gains 0.95 e), Hf with 6 O has 8% (and gains 0.12 e), Hf with 5 O has 8% (and gains 0.14 e)", "closest_of_those_metals": "Zn–Hf at 2.82 Å, against 3.15 in the perfect film"}, "film's_change": {"furthest_move": "Zn by 0.57 Å", "move_over_0.5_Å": "1 Zn", "bonds_broken": "1 Zn–O"}, "atoms_within_3.5_Å_xyz": "Zn 0.80 -0.57 -0.89; Hf -0.20 2.05 0.40; Hf 0.12 -1.32 1.74; O -0.31 0.72 2.21; O -1.75 1.85 -1.08; O 2.69 0.14 -0.82; O 2.19 -1.31 1.47; O -0.17 -2.93 0.62; O 0.73 2.52 -1.53; O 1.74 2.21 1.22; O 0.75 -2.17 -2.05; O -1.99 -1.16 2.17; O -2.37 -1.73 -1.39; O -2.05 2.32 1.40; Zn -3.02 -1.50 0.51", "trapped_electrons'_Kohn–Sham_level_eV": {"r²SCAN": -0.21, "HSE06": -0.64, "DD-PBE0": -1.31, "HISS": -1.06, "HSE06, relaxed": -0.72}, "formation_energy_eV": {"r²SCAN": 5.03, "HSE06": 4.89, "DD-PBE0": 4.91, "HISS": 5.4, "HSE06, relaxed": 4.88}, "a_lower_form_one_hop_away": {"hop": "the vacancy moves", "barrier_in_r²SCAN_eV": 0.99, "formation_energy_eV": {"r²SCAN": 4.33, "HSE06": 4.03, "DD-PBE0": 4.05, "HISS": 4.47, "HSE06, relaxed": 4.02}}}], "level_(+2/0)_from_the_conduction_edge_eV": {"r²SCAN": 0.6, "HSE06": 0.42, "DD-PBE0": 0.1, "HISS": 0.09, "HSE06, relaxed": 0.39}, "that_level_with_the_lower_forms_one_hop_away_eV": {"r²SCAN": 0.89, "HSE06": 0.71, "DD-PBE0": 0.39, "HISS": 0.45, "HSE06, relaxed": 0.68}, "stable_charge_at_the_conduction_edge,_before_any_hop": {"r²SCAN": "+2", "HSE06": "+2", "DD-PBE0": "+2", "HISS": "+2", "HSE06, relaxed": "+2"}, "those_methods_agree_on_it": true, "notes": ["At charge 0, in r²SCAN, the highest filled level lies over the conduction edge or within 0.3 eV of it, so in a larger cell the band may take its electrons."], "note_on_the_runs": "A run of rough relaxations has up to four, with the time of all and the steps of the longest.", "run_times": ["rough r²SCAN relaxations of a search, in our DFT code, 34 runs (144 to 145 atoms): 49 to 983 s each on 4 vCPUs (AMD EPYC, AMD EPYC 9755, Intel Xeon).", "relaxations with a learned potential, and not DFT, 2 runs (144 atoms): 5 to 6 s each on one shared H100.", "r²SCAN relaxation and single point, in our DFT code, 3 runs (144 to 145 atoms): 268 to 665 s each on 8 vCPUs (AMD EPYC, Intel Xeon).", "single points in HSE06, DD-PBE0, HISS, with the search for lower states, in our DFT code, 3 runs (144 to 145 atoms): 41 to 45 s each on one H100.", "HSE06 relaxation and single point, in our DFT code, 3 runs (144 to 145 atoms): 21 to 24 s each on one H100.", "the molecule O₂ in each method, in our DFT code (2 atoms): 559 s on 8 vCPUs (Intel Xeon).", "r²SCAN force constants by finite differences, in our DFT code (145 atoms): 259 s on 8 vCPUs (AMD EPYC 9755).", "single points in r²SCAN, HSE06, DD-PBE0, HISS, with the search for lower states, in our DFT code (145 atoms): 115 s on one H100.", "single points in HSE06, with the search for lower states, in our DFT code (145 atoms): 39 s on one H100."]}